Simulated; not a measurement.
{"step": "MoCl3* → MoCl2* + Cl*", "face": "Mo(321)", "about": "Part of a network of reactions for the thermal atomic layer deposition of Mo on itself. The slab was cut from the crystal at rev-vdW-DF2's lattice (a = 3.149 Å), and is 8.2 Å thick, with its lowest 45% of atoms held. It has narrow (110) terraces, between close-packed steps. In rev-vdW-DF2's tests of this slab with Cl, CO and an adatom, a finer k-mesh than the energies' moved an energy of adsorption by up to 0.02 eV (0.9%), a wider cell (where the site was the same) by 0.010 eV (0.5%), and more held layers by 0.007 eV (0.4%), where the percentages are of those energies' mean size.", "method": "Plane-wave PAW DFT in our DFT code. rev-vdW-DF2 made the structures and vibrations, from starts that learned potentials proposed, and r²SCAN+rVV10, optB88-vdW and RPBE are single points on those structures. optB88-vdW is close kin to rev-vdW-DF2, so their agreement shows little, and RPBE has no dispersion, so it binds large fragments too weakly. A star marks what is adsorbed. Each fragment is alone in its cell on a clean face, where a film that grows is crowded and rough. Energies are electronic, with no zero-point energy unless they say so. The slab is Mo66, with its lowest 30 atoms held, in a cell of 1.11 nm² by 22.5 Å, with a dipole correction. Its k-mesh is 2×2 shifted for structures and 3×3 for energies, which are extrapolated from a Gaussian smearing of 0.2 eV. Each energy had a search for lower electronic states. rev-vdW-DF2's also tested for a magnet, and the other methods have spin only where it found one. Wavenumbers are with the slab held still, so by the reduced mass the stretch of a bond to one of its atoms is too low, by up to about half where that atom is much the lighter. Reactants and products are each at their lowest found, and apart, from runs that aren't among those timed here. Atoms count as bonded within 1.22 times the sum of their covalent radii plus 0.1 Å, and hollows of different stacking aren't told apart.", "search": "The learned potential PET-MAD began 18 scans and 40 guesses with the bonds half made, and refined the lowest, which it also tried at 24 other places. Another learned potential climbed from 32 copies of the lowest tops. DFT tried 2 of the lowest paths, and a lower one may exist. Moves between sites and conformers are taken to be faster than the step. One calculator jumped between all these structures, which is the likely cause of any warning on its trajectory's energy.", "known_errors": ["Against 15 barriers of small molecules on Ru, Rh, Ir and NiAl, derived from measurements (three are those of functionals that match molecular beams, one of them RPBE), the mean absolute error was 0.41 eV (46% of the mean size) in rev-vdW-DF2, 0.50 (55%) in r²SCAN+rVV10, 0.35 (39%) in optB88-vdW and 0.16 (18%) in RPBE. On average rev-vdW-DF2 put the 7 from the gas 0.56 eV (77%) too low, the 5 splittings on the surface 0.29 eV (31%) too low and the 3 recombinations 0.28 eV (22%) too high. In rev-vdW-DF2, 29 differences between them of over 0.2 eV (0.87 on average) were 58% off, and 86% had the right sign. So rev-vdW-DF2 missed our pass mark (0.2 eV and 25%, with differences under 50% off and 85% right in sign). RPBE met it. Trends between faces are barely tested. No measured case had a halogen, a precursor or a large ligand, or was on Mo or a silicide.", "In all 26 whole reactions that were checked against tabulated enthalpies (of metal halides, carbonyls and RuO₄), all four methods put the way from the gaseous precursor to the film too far uphill, by a mean 1.6 to 1.9 eV a molecule (47% to 57% of the mean size). Their spread doesn't show this error, and how it's shared among the steps is unknown.", "A random 162 steps were searched again on PET-MAD alone, about three times as hard and from another seed. In rev-vdW-DF2 its top was over 0.1 eV lower (about 14% of a typical barrier) in 24, and that much higher in 11. Only 10 of the lower ones were converged saddles that lead to the products, and those were at most 0.5 eV lower.", "As a test of the program alone, VASP made r²SCAN+rVV10 single points on the same structures for 1099 steps of smaller fragments without spin. Its barriers differed from our DFT code's by a mean 0.004 eV (0.6% of their mean size), and by at most 0.03."], "outcome": "On the lowest proposed path DFT found no saddle, and its start relaxed straight to the products. The top is no stationary point: DFT relaxed it with its reacting coordinates held where PET-MAD's path was highest, and with springs on any other bond within the adsorbate that was about to part.", "rates": {"about": "By transition-state theory, at kT/h over the highest in free energy of the top and the two sides, with no tunnelling, diffusion or count of equivalent paths. Where two fragments meet, a constant is per site, and is to be multiplied by both coverages. The adsorbate's atoms vibrate harmonically on a rigid slab, with imaginary modes and those under 50 cm⁻¹ raised to that, which understates the entropy of what is loosely bound.", "°C": [200, 300, 400], "backward": {"rev-vdW-DF2_zero_point_change_to_the_top_eV": -0.02, "rev-vdW-DF2_prefactor_over_the_top_at_300_°C_per_s": "2.0e+13", "log10_rate_constant_per_s": {"rev-vdW-DF2": [2.4, 4.3, 5.7], "r²SCAN+rVV10": [2.1, 4.1, 5.5], "optB88-vdW": [2.6, 4.5, 5.8], "RPBE": [1.7, 3.7, 5.2], "range": [0.9, 0.8, 0.6], "range_without_RPBE": [0.5, 0.4, 0.3]}}}, "in_rev-vdW-DF2": {"apart": {"MoCl2*": "Mo to 6 Mo; Cl to 2 Mo; Cl to 1 Mo", "Cl*": "Cl to 2 Mo"}, "along_the_path": {"top": {"eV_against_the_top_on_the_structures_mesh": 0.0, "parting_Mo1–Cl3_Å": 2.85, "bonded": "Mo to 6 Mo; Cl to 3 Mo; Cl to 2 Mo; Cl to 1 Mo"}, "after": {"eV_against_the_top_on_the_structures_mesh": -1.13, "parting_Mo1–Cl3_Å": 4.07, "bonded": "Mo to 6 Mo; Cl to 1 Mo; Cl to 2 Mo (×2)"}}, "at_the_top": {"bonds_to_the_slab_Å": {"Mo1–Mo(s)": [2.42, 2.59, 2.65, 3.05, 3.21, 3.45], "Cl2–Mo(s)": [2.5, 2.81, 2.86], "Cl3–Mo(s)": [2.49, 2.55], "Cl4–Mo(s)": [2.47]}, "own_bonds_Å": {"Mo1–Cl2": 2.91, "Mo1–Cl3": 2.85, "Mo1–Cl4": 2.51}, "bader_charge_e": -1.36, "bader_charges_e": {"Mo1": 0.46, "Cl2": -0.62, "Cl3": -0.6, "Cl4": -0.6}, "work_function_eV": {"clean": 4.45, "with_it": 4.72}, "d_band_centre_of_the_bonded_atoms_when_clean_eV": -0.19, "largest_move_of_a_slab_atom_Å": 0.17, "wavenumbers_cm-1": "57i 23i 44 69 75 107 126 164 197 226 247 260", "structure_Å": "Mo1 0.00 0.00 0.79; Cl2 0.15 2.80 1.57; Cl3 -2.56 0.17 2.05; Cl4 0.61 -1.93 2.27; Mo(s) -2.12 1.50 -1.48; Mo(s) -0.13 -0.41 -1.59; Mo(s) 0.88 2.01 -0.69; Mo(s) 2.84 0.20 -0.69; Mo(s) -2.16 -1.19 0.00; Mo(s) -0.06 -2.97 0.13; Mo(s) -1.14 3.94 -0.72; Mo(s) 1.82 4.46 0.03; Mo(s) -4.13 0.71 0.11"}}, "notes": ["MoCl3* has no energy, as it relaxed to MoCl* + 2 Cl*.", "Past the top further bonds part, to give MoCl* + 2 Cl*, so the path doesn't end at the equation's products, and any backward rate follows only from detailed balance."], "run_times": ["a search for a fragment's poses with the learned potential PET-MAD (70 atoms): 381 s on 16 vCPUs (AMD EPYC).", "a search for a step's saddles with the learned potential PET-MAD (70 atoms): 927 s on 16 vCPUs (AMD EPYC).", "rev-vdW-DF2 search for a saddle and its ends in our DFT code, with the learned potential PET-MAD choosing the steps (70 atoms): 3,193 s on 16 vCPUs (AMD EPYC).", "rev-vdW-DF2 relaxation of a slab in our DFT code (66 atoms): 29 s on 16 vCPUs (AMD EPYC).", "rev-vdW-DF2 single point on a slab in our DFT code, with a search for lower electronic states, 3 runs (66 to 70 atoms): 15 to 407 s each on 16 vCPUs (AMD EPYC).", "r²SCAN+rVV10 single point on a slab in our DFT code, with a search for lower electronic states, 2 runs (66 to 70 atoms): 109 to 170 s each on 16 vCPUs (AMD EPYC).", "optB88-vdW single point on a slab in our DFT code, with a search for lower electronic states, 2 runs (66 to 70 atoms): 31 to 51 s each on 16 vCPUs (AMD EPYC).", "RPBE single point on a slab in our DFT code, with a search for lower electronic states, 2 runs (66 to 70 atoms): 29 to 46 s each on 16 vCPUs (AMD EPYC).", "searches for saddles and their ends with a learned potential, and not DFT (70 atoms): 37 s on one shared H100.", "rev-vdW-DF2 force constants of an adsorbate by finite differences in our DFT code (70 atoms): 510 s on 16 vCPUs (Intel Xeon)."]}